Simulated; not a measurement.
{"material": "amorphous Al₆₉Hf₂₅Si₆ oxide", "family": "amorphous high-κ oxides", "design": {"base": "Al", "second": "Si", "second_percent": 6, "third": "Hf", "third_percent": 25, "fourth": null, "fourth_percent": 0, "nitrogen": 0}, "nominal_atomic_percent": {"Al": 25.99, "Hf": 9.42, "O": 62.34, "Si": 2.26}, "method": "One cell of this glass, which learned potentials quenched from the melt and DFT then relaxed. One cell's values scatter about the glass's. Springs kept the hot anions from pairing. So fast a quench leaves more disorder than a real glass has, and the composition may really crystallise or unmix. VASP then calculated the cells in r²SCAN+rVV10 at one k-point, without spin. A cell counts as relaxed if no force is over 0.15 eV/Å. A learned potential proposes how the ions follow a strain or a field, and directions in which it slides are pinned. That can leave one cell's modulus a fifth too high. The moduli are Voigt's averages, an upper bound. Neighbours are counted within 1.32 times the cation's usual distance to its three nearest anions, and their means are over the cations. The mean bond length averages each kind of bond's median. The formation energy is from the elements' crystals and molecules, whose runs had their own cutoff and k-meshes, with no correction. The electrons' responses are plain r²SCAN's. The spectrum is of independent electrons on a finer mesh, with the empty bands raised by HSE06's shift. Tauc's line is fitted where α is 30,000 to 200,000 per cm, and no gap is given where it ends well below the cells' lowest transitions. The index is at 633 nm, from ε∞ in a finite field, with that spectrum's dispersion.", "check_against_measurements": {"summary": "Against measurements on dense films and bulk glasses of oxides and oxynitrides, this method's mean error, and its root-mean-square error in a change, were: density 1% low and 5% (45 cases); Young's modulus 18% low and 21% (29 cases); index 1% high and 3% (34 cases); dielectric constant κ 3% low and 37% (76 cases); Tauc gap 13% low and 23% (31 cases, and 1 with no value). Over amorphous materials of all sorts, they were 1% high and 2% for 50 bond lengths, and 1% high and 13% for 53 coordination numbers. No formation energy or thermal conductivity was compared.", "properties": {"density": {"bar": "met", "least_change_taken_as_resolved": "12%"}, "Young's modulus": {"bar": "missed, with an error in a change of 21% (23% among films), against a bar of 11% and 64% for predicting no change", "least_change_taken_as_resolved": "26%"}, "refractive index": {"bar": "missed, with an error in a change of 4.1% among films, against a bar of 3.5% and 19% for predicting no change", "least_change_taken_as_resolved": "7%"}, "dielectric constant κ": {"bar": "missed, with an error in a change of 37% (45% among films), against a bar of 15% and 90% for predicting no change", "least_change_taken_as_resolved": "57%"}, "Tauc gap": {"bar": "missed, with an error in a change of 23%, against a bar of 9% and 39% for predicting no change", "least_change_taken_as_resolved": "26%"}, "mean bond length": {"bar": "missed, with an error in a change of 2.7% among films, against a bar of 2% and 22% for predicting no change", "least_change_taken_as_resolved": "4%"}, "mean coordination number": {"bar": "missed, with an error in a change of 13% (15% among films), against a bar of 10% and 69% for predicting no change", "least_change_taken_as_resolved": "17%"}}}, "atoms_in_the_cell": {"Al": 26, "Hf": 9, "O": 63, "Si": 3}, "density_g_per_cm3": 5.009, "youngs_modulus_gpa": 148.19, "mean_coordination": 4.974, "mean_bond_length_angstrom": 1.895, "formation_energy_ev_per_atom": -3.344, "static_dielectric_constant": 10.93, "refractive_index": 1.789, "tauc_gap_ev": 5.921, "bulk_modulus_gpa": 123.83, "shear_modulus_gpa": 56.972, "electronic_dielectric_constant": 3.14, "hse06_gap_between_levels_at_gamma_ev": 5.662, "failures": [], "structure_from_the_learned_potential": {"cubic_cell_side_angstrom": 10.423, "positions_angstrom": {"Al": [[8.057, 1.871, 3.499], [9.478, 0.923, 0.653], [1.412, 10.204, 9.885], [6.052, 0.853, 5.037], [6.615, 9.551, 2.377], [4.918, 4.404, 8.693], [5.529, 3.511, 3.497], [3.872, 9.461, 1.619], [8.829, 0.495, 6.496], [10.264, 3.102, 2.574], [1.54, 6.923, 2.338], [4.325, 8.644, 7.506], [1.684, 3.064, 4.98], [3.341, 4.495, 1.235], [6.654, 10.085, 10.134], [2.656, 2.551, 9.638], [4.993, 1.346, 8.027], [2.981, 6.159, 8.78], [3.546, 1.039, 4.351], [4.001, 5.226, 5.579], [7.626, 2.412, 8.948], [2.186, 1.329, 1.769], [9.419, 4.231, 5.459], [9.422, 8.766, 1.316], [6.613, 3.325, 6.208], [7.793, 4.052, 1.379]], "Hf": [[5.543, 6.612, 2.892], [7.908, 5.341, 8.326], [7.45, 8.245, 6.157], [2.011, 10.365, 6.865], [0.059, 2.476, 8.073], [10.114, 7.958, 8.392], [0.204, 5.195, 10.203], [8.637, 6.648, 3.172], [3.346, 8.506, 4.37]], "O": [[6.042, 5.912, 9.114], [3.863, 5.31, 7.419], [6.972, 0.39, 3.445], [6.457, 8.524, 9.41], [5.447, 1.881, 6.47], [4.047, 7.611, 9.0], [1.83, 5.399, 1.481], [0.806, 1.117, 0.695], [2.988, 8.462, 6.378], [2.496, 1.635, 5.609], [1.574, 7.122, 4.146], [0.612, 7.155, 6.729], [4.247, 6.696, 4.524], [3.049, 0.215, 2.871], [1.349, 6.537, 9.218], [9.213, 1.782, 9.599], [4.624, 4.74, 2.454], [7.101, 7.128, 4.375], [1.348, 3.683, 9.371], [2.653, 4.444, 4.894], [7.884, 8.258, 2.172], [2.886, 10.275, 0.41], [3.743, 5.01, 9.978], [9.272, 3.392, 3.962], [3.018, 2.731, 0.965], [7.986, 4.564, 6.346], [9.163, 6.544, 9.71], [4.178, 2.724, 8.803], [7.173, 10.229, 6.006], [2.835, 8.084, 2.225], [1.393, 9.205, 8.378], [9.633, 4.354, 1.452], [6.426, 1.065, 9.1], [1.375, 9.714, 4.85], [8.985, 9.313, 7.372], [0.393, 3.452, 6.186], [5.706, 7.915, 6.808], [7.45, 3.765, 10.148], [1.395, 2.494, 3.165], [7.204, 2.296, 4.942], [4.792, 2.022, 3.823], [8.427, 2.062, 7.33], [10.237, 7.175, 1.903], [9.368, 0.562, 4.689], [4.001, 10.336, 7.875], [5.225, 7.105, 0.945], [7.291, 5.594, 2.197], [6.931, 3.06, 2.516], [9.657, 8.279, 4.638], [10.286, 9.759, 2.537], [8.446, 6.942, 7.32], [0.183, 0.807, 6.912], [9.142, 1.844, 2.072], [9.862, 5.813, 4.69], [10.323, 9.177, 10.267], [5.522, 4.385, 5.101], [8.13, 10.17, 0.703], [6.423, 3.718, 7.98], [9.576, 4.295, 8.614], [1.79, 1.28, 8.722], [5.51, 10.019, 1.044], [4.468, 10.151, 5.051], [5.128, 8.649, 3.039]], "Si": [[10.316, 9.81, 4.134], [0.341, 7.1, 5.196], [5.509, 7.291, 9.801]]}}, "structure_relaxed_by_dft": {"cubic_cell_side_angstrom": 10.407, "positions_angstrom": {"Al": [[8.055, 1.851, 3.49], [9.473, 0.886, 0.649], [1.407, 10.201, 9.869], [6.038, 0.855, 5.019], [6.627, 9.541, 2.343], [4.907, 4.403, 8.678], [5.534, 3.499, 3.486], [3.879, 9.419, 1.614], [8.813, 0.506, 6.486], [10.262, 3.079, 2.561], [1.545, 6.894, 2.344], [4.323, 8.628, 7.485], [1.673, 3.061, 4.983], [3.342, 4.479, 1.24], [6.638, 10.082, 10.109], [2.652, 2.552, 9.626], [4.981, 1.349, 8.008], [2.969, 6.16, 8.769], [3.526, 1.044, 4.346], [3.992, 5.227, 5.565], [7.616, 2.412, 8.929], [2.207, 1.297, 1.754], [9.403, 4.222, 5.455], [9.4, 8.729, 1.325], [6.598, 3.326, 6.194], [7.782, 4.035, 1.372]], "Hf": [[5.541, 6.609, 2.898], [7.89, 5.334, 8.308], [7.45, 8.236, 6.14], [2.009, 10.347, 6.852], [0.057, 2.475, 8.069], [10.089, 7.953, 8.389], [0.198, 5.191, 10.192], [8.633, 6.599, 3.164], [3.345, 8.508, 4.357]], "O": [[6.029, 5.905, 9.101], [3.85, 5.311, 7.404], [6.959, 0.383, 3.437], [6.462, 8.519, 9.383], [5.439, 1.883, 6.453], [4.043, 7.604, 8.983], [1.821, 5.367, 1.493], [0.814, 1.14, 0.688], [2.98, 8.448, 6.366], [2.49, 1.64, 5.62], [1.568, 7.123, 4.143], [0.619, 7.154, 6.737], [4.24, 6.69, 4.517], [3.05, 0.189, 2.875], [1.343, 6.542, 9.232], [9.192, 1.753, 9.58], [4.624, 4.731, 2.451], [7.102, 7.097, 4.366], [1.341, 3.676, 9.367], [2.64, 4.444, 4.885], [7.872, 8.217, 2.182], [2.871, 10.252, 0.429], [3.73, 5.005, 9.966], [9.275, 3.391, 3.949], [3.031, 2.716, 0.965], [7.969, 4.566, 6.333], [9.136, 6.541, 9.71], [4.167, 2.724, 8.782], [7.166, 10.219, 5.992], [2.845, 8.044, 2.216], [1.383, 9.193, 8.376], [9.617, 4.346, 1.457], [6.411, 1.072, 9.079], [1.373, 9.714, 4.837], [8.97, 9.31, 7.365], [0.393, 3.454, 6.193], [5.699, 7.897, 6.782], [7.45, 3.767, 10.12], [1.403, 2.468, 3.172], [7.189, 2.309, 4.918], [4.777, 2.02, 3.817], [8.412, 2.078, 7.31], [10.231, 7.153, 1.896], [9.346, 0.58, 4.674], [4.0, 10.317, 7.871], [5.221, 7.113, 0.944], [7.274, 5.568, 2.19], [6.922, 3.035, 2.498], [9.638, 8.277, 4.646], [10.264, 9.737, 2.527], [8.447, 6.936, 7.302], [0.178, 0.809, 6.9], [9.135, 1.828, 2.061], [9.852, 5.807, 4.699], [10.276, 9.212, 10.263], [5.514, 4.385, 5.085], [8.084, 10.148, 0.737], [6.405, 3.72, 7.96], [9.56, 4.293, 8.604], [1.793, 1.281, 8.703], [5.492, 10.001, 1.027], [4.453, 10.145, 5.056], [5.13, 8.646, 3.033]], "Si": [[10.295, 9.803, 4.126], [0.341, 7.099, 5.202], [5.503, 7.29, 9.784]]}}, "run_times": ["melt and quench on the learned potential PET-MAD-S 1.6 (with VASP's single points, to correct its pressure), 6 runs (98 to 101 atoms): 7,484 to 10,276 s each on 4 vCPUs (AMD EPYC).", "r²SCAN+rVV10 relaxation in VASP, 6 runs (98 to 101 atoms): 191 to 364 s each on 16 vCPUs (AMD EPYC, Intel Xeon).", "r²SCAN response to a field in VASP, 4 runs (98 to 101 atoms): 1,026 to 1,222 s each on 16 vCPUs (AMD EPYC).", "r²SCAN+rVV10 force constants in VASP, 4 runs (98 to 101 atoms): 420 to 683 s each on 16 vCPUs (AMD EPYC, Intel Xeon).", "r²SCAN+rVV10 elastic constants in VASP, 6 runs (98 to 101 atoms): 625 to 1,049 s each on 16 vCPUs (AMD EPYC, Intel Xeon).", "HSE06 levels in VASP, 4 runs (98 to 101 atoms): 89 to 199 s each on 16 vCPUs (AMD EPYC, Intel Xeon).", "r²SCAN optical spectrum in VASP, 4 runs (98 to 101 atoms): 449 to 706 s each on 16 vCPUs (AMD EPYC, Intel Xeon)."]}